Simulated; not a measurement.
{"series": "A molecule breaks one of a surface atom's bonds (the etchant: HF; the proton's relay: NH₃; the surface: Ge(100)-(2×1), with one H on each dimer atom; the site: 1; the atom's end groups at first: F; the kind of bond: one to the solid; the earlier steps' gas: HF)", "what_changes": "the number of earlier steps on that atom, and where an atom has unlike bonds the one that breaks", "about": "These values are gathered from the members' own records, and the series may have further members that aren't given here. A pair of members is compared in the methods that have both. The methods disagree on it if two put it in opposite orders, each by more than any stated margin, and it's otherwise too close to tell if one is within that margin. Signs are counted likewise. A percentage is null where the mean size is within the margin. Agreement between methods doesn't show that they're right.", "quantities": [{"quantity": "the barrier from the lowest earlier minimum on the surface to the saddle, in eV", "methods_and_checks": [{"for": ["0, (*Ge)₂(*GeH)GeF, bond to *Ge (a back bond)", "0, (*Ge)₂(*GeH)GeF, bond to *GeH (a dimer bond)", "1, (*Ge)₂GeF₂, bond to *Ge (a back bond)"], "about": "Plane-wave PAW DFT on slabs in VASP 6.6.1, with no zero-point terms. A learned potential proposed the structures, r²SCAN+rVV10 converged them, and any other method is a single point on those. Where 17 saddles from the same search were set against experiments, mostly for small molecules on silicon and metals, r²SCAN+rVV10's energy from the gas was off by 0.38 eV on average (70% of their mean size), and too low in 16. Against seven measured activation energies of eliminations from silanes, halodisilanes and germanes in the gas, r²SCAN+rVV10 with zero-point terms was off by 0.18 eV on average (8%), and missed our mark on the changes between like reactions (0.28 eV off, or about 100% of their mean size). On those molecules ωB97M-V (7%) and CCSD(T) (5%) met our marks. The highest step of one atom's removal didn't predict the measured activation energies of eight whole etches of Si and SiO₂, and missed our mark. Three of those, all by halogens or their atoms, had a stage for which no path to a stable product was found, and the other five were off by 0.8 eV on average (about 80%). These checks, and any counts of repeated searches, are from calculations in our DFT code, another code. The quickest 26 of 28 steps that were searched afresh in both codes had the same sort of outcome, though in one a search found only a part of the path. Their r²SCAN+rVV10 barriers and other energies differed by a mean 0.018 eV (under 2%), and by at most 0.05 eV but for two reaction energies (0.13 and 0.28 eV), whose searches probably found different products. The other 2 weren't compared. RPBE has no dispersion term, so can put a state that dispersion binds, as it does a large adsorbed molecule, far too high. The methods' agreement is therefore also counted without it. A value “on a cluster” is a hybrid's on the slab, corrected to the named method on a cluster that is cut from it, and so isn't independent of that hybrid's."}, {"for": ["2, (*Ge)GeF₃, bond to *Ge (a back bond)"], "about": "Plane-wave PAW DFT on slabs in VASP 6.6.1, with no zero-point terms. A learned potential proposed the structures, r²SCAN+rVV10 converged them, and any other method is a single point on those. Where 17 saddles from the same search were set against experiments, mostly for small molecules on silicon and metals, r²SCAN+rVV10's energy from the gas was off by 0.38 eV on average (70% of their mean size), and too low in 16. Against seven measured activation energies of eliminations from silanes, halodisilanes and germanes in the gas, r²SCAN+rVV10 with zero-point terms was off by 0.18 eV on average (8%), and missed our mark on the changes between like reactions (0.28 eV off, or about 100% of their mean size). On those molecules ωB97M-V (7%) and CCSD(T) (5%) met our marks. The highest step of one atom's removal didn't predict the measured activation energies of eight whole etches of Si and SiO₂, and missed our mark. Three of those, all by halogens or their atoms, had a stage for which no path to a stable product was found, and the other five were off by 0.8 eV on average (about 80%). These checks, and any counts of repeated searches, are from calculations in our DFT code, another code. The quickest 26 of 28 steps that were searched afresh in both codes had the same sort of outcome, though in one a search found only a part of the path. Their r²SCAN+rVV10 barriers and other energies differed by a mean 0.018 eV (under 2%), and by at most 0.05 eV but for two reaction energies (0.13 and 0.28 eV), whose searches probably found different products. The other 2 weren't compared. RPBE has no dispersion term, so can put a state that dispersion binds, as it does a large adsorbed molecule, far too high. The methods' agreement is therefore also counted without it."}], "members": [{"member": "0, (*Ge)₂(*GeH)GeF, bond to *Ge (a back bond)", "note": "Only a later part of the step has a saddle."}, {"member": "0, (*Ge)₂(*GeH)GeF, bond to *GeH (a dimer bond)", "r²SCAN+rVV10": 0.84, "HSE06-D3(BJ)": 0.9, "rev-vdW-DF2": 0.79, "RPBE": 0.85, "ωB97M-V on a cluster": 0.9}, {"member": "1, (*Ge)₂GeF₂, bond to *Ge (a back bond)", "r²SCAN+rVV10": 1.46, "HSE06-D3(BJ)": 1.59, "rev-vdW-DF2": 1.45, "RPBE": 1.39, "ωB97M-V on a cluster": 1.58}, {"member": "2, (*Ge)GeF₃, bond to *Ge (a back bond)", "note": "Only a part of the step has a saddle. Earlier steps left its group in a pit, and the value includes the relief of any strain there."}], "agreement": {"margin": 0.03, "all methods but RPBE and ωB97M-V on a cluster": {"on_each_member's_sign": {"agree": 2, "disagree": 0}, "on_each_pair's_order": {"agree": 1, "disagree": 0}}, "all methods": {"on_each_member's_sign": {"agree": 2, "disagree": 0}, "on_each_pair's_order": {"agree": 1, "disagree": 0}}, "HSE06-D3(BJ) against r²SCAN+rVV10": {"on_each_member's_sign": {"agree": 2, "disagree": 0}, "on_each_pair's_order": {"agree": 1, "disagree": 0}, "mean_difference": 0.095, "mean_absolute_difference_as_percent_of_the_mean_size": 8.3, "mean_absolute_difference_in_changes_between_members_as_percent_of_their_mean_size": 11.3}, "rev-vdW-DF2 against r²SCAN+rVV10": {"on_each_member's_sign": {"agree": 2, "disagree": 0}, "on_each_pair's_order": {"agree": 1, "disagree": 0}, "mean_difference": -0.03, "mean_absolute_difference_as_percent_of_the_mean_size": 2.6, "mean_absolute_difference_in_changes_between_members_as_percent_of_their_mean_size": 6.5}, "RPBE against r²SCAN+rVV10": {"on_each_member's_sign": {"agree": 2, "disagree": 0}, "on_each_pair's_order": {"agree": 1, "disagree": 0}, "mean_difference": -0.03, "mean_absolute_difference_as_percent_of_the_mean_size": 3.5, "mean_absolute_difference_in_changes_between_members_as_percent_of_their_mean_size": 12.9}, "ωB97M-V on a cluster against r²SCAN+rVV10": {"on_each_member's_sign": {"agree": 2, "disagree": 0}, "on_each_pair's_order": {"agree": 1, "disagree": 0}, "mean_difference": 0.09, "mean_absolute_difference_as_percent_of_the_mean_size": 7.8, "mean_absolute_difference_in_changes_between_members_as_percent_of_their_mean_size": 9.7}}}, {"quantity": "the largest rise on the whole way from the reactants to the products, any desorption included, in eV", "methods_and_checks": [{"for": ["0, (*Ge)₂(*GeH)GeF, bond to *Ge (a back bond)", "0, (*Ge)₂(*GeH)GeF, bond to *GeH (a dimer bond)", "1, (*Ge)₂GeF₂, bond to *Ge (a back bond)"], "about": "Plane-wave PAW DFT on slabs in VASP 6.6.1, with no zero-point terms. A learned potential proposed the structures, r²SCAN+rVV10 converged them, and any other method is a single point on those. Where 17 saddles from the same search were set against experiments, mostly for small molecules on silicon and metals, r²SCAN+rVV10's energy from the gas was off by 0.38 eV on average (70% of their mean size), and too low in 16. Against seven measured activation energies of eliminations from silanes, halodisilanes and germanes in the gas, r²SCAN+rVV10 with zero-point terms was off by 0.18 eV on average (8%), and missed our mark on the changes between like reactions (0.28 eV off, or about 100% of their mean size). On those molecules ωB97M-V (7%) and CCSD(T) (5%) met our marks. The highest step of one atom's removal didn't predict the measured activation energies of eight whole etches of Si and SiO₂, and missed our mark. Three of those, all by halogens or their atoms, had a stage for which no path to a stable product was found, and the other five were off by 0.8 eV on average (about 80%). These checks, and any counts of repeated searches, are from calculations in our DFT code, another code. The quickest 26 of 28 steps that were searched afresh in both codes had the same sort of outcome, though in one a search found only a part of the path. Their r²SCAN+rVV10 barriers and other energies differed by a mean 0.018 eV (under 2%), and by at most 0.05 eV but for two reaction energies (0.13 and 0.28 eV), whose searches probably found different products. The other 2 weren't compared. RPBE has no dispersion term, so can put a state that dispersion binds, as it does a large adsorbed molecule, far too high. The methods' agreement is therefore also counted without it. A value “on a cluster” is a hybrid's on the slab, corrected to the named method on a cluster that is cut from it, and so isn't independent of that hybrid's."}, {"for": ["2, (*Ge)GeF₃, bond to *Ge (a back bond)"], "about": "Plane-wave PAW DFT on slabs in VASP 6.6.1, with no zero-point terms. A learned potential proposed the structures, r²SCAN+rVV10 converged them, and any other method is a single point on those. Where 17 saddles from the same search were set against experiments, mostly for small molecules on silicon and metals, r²SCAN+rVV10's energy from the gas was off by 0.38 eV on average (70% of their mean size), and too low in 16. Against seven measured activation energies of eliminations from silanes, halodisilanes and germanes in the gas, r²SCAN+rVV10 with zero-point terms was off by 0.18 eV on average (8%), and missed our mark on the changes between like reactions (0.28 eV off, or about 100% of their mean size). On those molecules ωB97M-V (7%) and CCSD(T) (5%) met our marks. The highest step of one atom's removal didn't predict the measured activation energies of eight whole etches of Si and SiO₂, and missed our mark. Three of those, all by halogens or their atoms, had a stage for which no path to a stable product was found, and the other five were off by 0.8 eV on average (about 80%). These checks, and any counts of repeated searches, are from calculations in our DFT code, another code. The quickest 26 of 28 steps that were searched afresh in both codes had the same sort of outcome, though in one a search found only a part of the path. Their r²SCAN+rVV10 barriers and other energies differed by a mean 0.018 eV (under 2%), and by at most 0.05 eV but for two reaction energies (0.13 and 0.28 eV), whose searches probably found different products. The other 2 weren't compared. RPBE has no dispersion term, so can put a state that dispersion binds, as it does a large adsorbed molecule, far too high. The methods' agreement is therefore also counted without it."}], "members": [{"member": "0, (*Ge)₂(*GeH)GeF, bond to *Ge (a back bond)", "note": "Only a later part of the step has a saddle."}, {"member": "0, (*Ge)₂(*GeH)GeF, bond to *GeH (a dimer bond)", "r²SCAN+rVV10": 0.84, "HSE06-D3(BJ)": 0.9, "rev-vdW-DF2": 0.79, "RPBE": 0.85, "ωB97M-V on a cluster": 0.9}, {"member": "1, (*Ge)₂GeF₂, bond to *Ge (a back bond)", "r²SCAN+rVV10": 1.46, "HSE06-D3(BJ)": 1.59, "rev-vdW-DF2": 1.45, "RPBE": 1.39, "ωB97M-V on a cluster": 1.58}, {"member": "2, (*Ge)GeF₃, bond to *Ge (a back bond)", "note": "Its own record lists a doubt. Earlier steps left its group in a pit, and the value includes the relief of any strain there. It includes the relay's own desorption.", "r²SCAN+rVV10": 1.73, "HSE06-D3(BJ)": 1.62, "rev-vdW-DF2": 1.74, "RPBE": 1.05}], "agreement": {"margin": 0.03, "all methods but RPBE and ωB97M-V on a cluster": {"on_each_member's_sign": {"agree": 3, "disagree": 0}, "on_each_pair's_order": {"agree": 2, "disagree": 0, "too_close_to_tell": 1}}, "all methods": {"on_each_member's_sign": {"agree": 3, "disagree": 0}, "on_each_pair's_order": {"agree": 2, "disagree": 1}}, "HSE06-D3(BJ) against r²SCAN+rVV10": {"on_each_member's_sign": {"agree": 3, "disagree": 0}, "on_each_pair's_order": {"agree": 2, "disagree": 0, "too_close_to_tell": 1}, "mean_difference": 0.0267, "mean_absolute_difference_as_percent_of_the_mean_size": 7.4, "mean_absolute_difference_in_changes_between_members_as_percent_of_their_mean_size": 27.0}, "rev-vdW-DF2 against r²SCAN+rVV10": {"on_each_member's_sign": {"agree": 3, "disagree": 0}, "on_each_pair's_order": {"agree": 3, "disagree": 0}, "mean_difference": -0.0167, "mean_absolute_difference_as_percent_of_the_mean_size": 1.7, "mean_absolute_difference_in_changes_between_members_as_percent_of_their_mean_size": 6.7}, "RPBE against r²SCAN+rVV10": {"on_each_member's_sign": {"agree": 3, "disagree": 0}, "on_each_pair's_order": {"agree": 2, "disagree": 1}, "mean_difference": -0.247, "mean_absolute_difference_as_percent_of_the_mean_size": 18.9, "mean_absolute_difference_in_changes_between_members_as_percent_of_their_mean_size": 77.5}, "ωB97M-V on a cluster against r²SCAN+rVV10": {"on_each_member's_sign": {"agree": 2, "disagree": 0}, "on_each_pair's_order": {"agree": 1, "disagree": 0}, "mean_difference": 0.09, "mean_absolute_difference_as_percent_of_the_mean_size": 7.8, "mean_absolute_difference_in_changes_between_members_as_percent_of_their_mean_size": 9.7}}}, {"quantity": "the saddle's energy from the gas, in eV", "methods_and_checks": [{"for": ["0, (*Ge)₂(*GeH)GeF, bond to *Ge (a back bond)", "0, (*Ge)₂(*GeH)GeF, bond to *GeH (a dimer bond)", "1, (*Ge)₂GeF₂, bond to *Ge (a back bond)"], "about": "Plane-wave PAW DFT on slabs in VASP 6.6.1, with no zero-point terms. A learned potential proposed the structures, r²SCAN+rVV10 converged them, and any other method is a single point on those. Where 17 saddles from the same search were set against experiments, mostly for small molecules on silicon and metals, r²SCAN+rVV10's energy from the gas was off by 0.38 eV on average (70% of their mean size), and too low in 16. Against seven measured activation energies of eliminations from silanes, halodisilanes and germanes in the gas, r²SCAN+rVV10 with zero-point terms was off by 0.18 eV on average (8%), and missed our mark on the changes between like reactions (0.28 eV off, or about 100% of their mean size). On those molecules ωB97M-V (7%) and CCSD(T) (5%) met our marks. The highest step of one atom's removal didn't predict the measured activation energies of eight whole etches of Si and SiO₂, and missed our mark. Three of those, all by halogens or their atoms, had a stage for which no path to a stable product was found, and the other five were off by 0.8 eV on average (about 80%). These checks, and any counts of repeated searches, are from calculations in our DFT code, another code. The quickest 26 of 28 steps that were searched afresh in both codes had the same sort of outcome, though in one a search found only a part of the path. Their r²SCAN+rVV10 barriers and other energies differed by a mean 0.018 eV (under 2%), and by at most 0.05 eV but for two reaction energies (0.13 and 0.28 eV), whose searches probably found different products. The other 2 weren't compared. RPBE has no dispersion term, so can put a state that dispersion binds, as it does a large adsorbed molecule, far too high. The methods' agreement is therefore also counted without it. A value “on a cluster” is a hybrid's on the slab, corrected to the named method on a cluster that is cut from it, and so isn't independent of that hybrid's."}, {"for": ["2, (*Ge)GeF₃, bond to *Ge (a back bond)"], "about": "Plane-wave PAW DFT on slabs in VASP 6.6.1, with no zero-point terms. A learned potential proposed the structures, r²SCAN+rVV10 converged them, and any other method is a single point on those. Where 17 saddles from the same search were set against experiments, mostly for small molecules on silicon and metals, r²SCAN+rVV10's energy from the gas was off by 0.38 eV on average (70% of their mean size), and too low in 16. Against seven measured activation energies of eliminations from silanes, halodisilanes and germanes in the gas, r²SCAN+rVV10 with zero-point terms was off by 0.18 eV on average (8%), and missed our mark on the changes between like reactions (0.28 eV off, or about 100% of their mean size). On those molecules ωB97M-V (7%) and CCSD(T) (5%) met our marks. The highest step of one atom's removal didn't predict the measured activation energies of eight whole etches of Si and SiO₂, and missed our mark. Three of those, all by halogens or their atoms, had a stage for which no path to a stable product was found, and the other five were off by 0.8 eV on average (about 80%). These checks, and any counts of repeated searches, are from calculations in our DFT code, another code. The quickest 26 of 28 steps that were searched afresh in both codes had the same sort of outcome, though in one a search found only a part of the path. Their r²SCAN+rVV10 barriers and other energies differed by a mean 0.018 eV (under 2%), and by at most 0.05 eV but for two reaction energies (0.13 and 0.28 eV), whose searches probably found different products. The other 2 weren't compared. RPBE has no dispersion term, so can put a state that dispersion binds, as it does a large adsorbed molecule, far too high. The methods' agreement is therefore also counted without it."}], "members": [{"member": "0, (*Ge)₂(*GeH)GeF, bond to *Ge (a back bond)", "note": "Only a later part of the step has a saddle."}, {"member": "0, (*Ge)₂(*GeH)GeF, bond to *GeH (a dimer bond)", "r²SCAN+rVV10": -0.42, "HSE06-D3(BJ)": -0.22, "rev-vdW-DF2": -0.4, "RPBE": 0.48, "ωB97M-V on a cluster": -0.14}, {"member": "1, (*Ge)₂GeF₂, bond to *Ge (a back bond)", "r²SCAN+rVV10": 0.21, "HSE06-D3(BJ)": 0.5, "rev-vdW-DF2": 0.3, "RPBE": 1.07, "ωB97M-V on a cluster": 0.52}, {"member": "2, (*Ge)GeF₃, bond to *Ge (a back bond)", "note": "Only a part of the step has a saddle. Earlier steps left its group in a pit, and the value includes the relief of any strain there."}], "agreement": {"margin": 0.03, "all methods but RPBE and ωB97M-V on a cluster": {"on_each_member's_sign": {"agree": 2, "disagree": 0}, "on_each_pair's_order": {"agree": 1, "disagree": 0}}, "all methods": {"on_each_member's_sign": {"agree": 1, "disagree": 1}, "on_each_pair's_order": {"agree": 1, "disagree": 0}}, "HSE06-D3(BJ) against r²SCAN+rVV10": {"on_each_member's_sign": {"agree": 2, "disagree": 0}, "on_each_pair's_order": {"agree": 1, "disagree": 0}, "mean_difference": 0.245, "mean_absolute_difference_as_percent_of_the_mean_size": 77.8, "mean_absolute_difference_in_changes_between_members_as_percent_of_their_mean_size": 14.3}, "rev-vdW-DF2 against r²SCAN+rVV10": {"on_each_member's_sign": {"agree": 2, "disagree": 0}, "on_each_pair's_order": {"agree": 1, "disagree": 0}, "mean_difference": 0.055, "mean_absolute_difference_as_percent_of_the_mean_size": 17.5, "mean_absolute_difference_in_changes_between_members_as_percent_of_their_mean_size": 11.1}, "RPBE against r²SCAN+rVV10": {"on_each_member's_sign": {"agree": 1, "disagree": 1}, "on_each_pair's_order": {"agree": 1, "disagree": 0}, "mean_difference": 0.88, "mean_absolute_difference_as_percent_of_the_mean_size": 279.4, "mean_absolute_difference_in_changes_between_members_as_percent_of_their_mean_size": 6.3}, "ωB97M-V on a cluster against r²SCAN+rVV10": {"on_each_member's_sign": {"agree": 2, "disagree": 0}, "on_each_pair's_order": {"agree": 1, "disagree": 0}, "mean_difference": 0.295, "mean_absolute_difference_as_percent_of_the_mean_size": 93.7, "mean_absolute_difference_in_changes_between_members_as_percent_of_their_mean_size": 4.8}}}, {"quantity": "the adsorption energy, in eV", "methods_and_checks": [{"for": ["0, (*Ge)₂(*GeH)GeF, bond to *Ge (a back bond)", "0, (*Ge)₂(*GeH)GeF, bond to *GeH (a dimer bond)", "1, (*Ge)₂GeF₂, bond to *Ge (a back bond)"], "about": "Plane-wave PAW DFT on slabs in VASP 6.6.1, with no zero-point terms. A learned potential proposed the structures, r²SCAN+rVV10 converged them, and any other method is a single point on those. Where 17 saddles from the same search were set against experiments, mostly for small molecules on silicon and metals, r²SCAN+rVV10's energy from the gas was off by 0.38 eV on average (70% of their mean size), and too low in 16. Against seven measured activation energies of eliminations from silanes, halodisilanes and germanes in the gas, r²SCAN+rVV10 with zero-point terms was off by 0.18 eV on average (8%), and missed our mark on the changes between like reactions (0.28 eV off, or about 100% of their mean size). On those molecules ωB97M-V (7%) and CCSD(T) (5%) met our marks. The highest step of one atom's removal didn't predict the measured activation energies of eight whole etches of Si and SiO₂, and missed our mark. Three of those, all by halogens or their atoms, had a stage for which no path to a stable product was found, and the other five were off by 0.8 eV on average (about 80%). These checks, and any counts of repeated searches, are from calculations in our DFT code, another code. The quickest 26 of 28 steps that were searched afresh in both codes had the same sort of outcome, though in one a search found only a part of the path. Their r²SCAN+rVV10 barriers and other energies differed by a mean 0.018 eV (under 2%), and by at most 0.05 eV but for two reaction energies (0.13 and 0.28 eV), whose searches probably found different products. The other 2 weren't compared. RPBE has no dispersion term, so can put a state that dispersion binds, as it does a large adsorbed molecule, far too high. The methods' agreement is therefore also counted without it. A value “on a cluster” is a hybrid's on the slab, corrected to the named method on a cluster that is cut from it, and so isn't independent of that hybrid's."}, {"for": ["2, (*Ge)GeF₃, bond to *Ge (a back bond)"], "about": "Plane-wave PAW DFT on slabs in VASP 6.6.1, with no zero-point terms. A learned potential proposed the structures, r²SCAN+rVV10 converged them, and any other method is a single point on those. Where 17 saddles from the same search were set against experiments, mostly for small molecules on silicon and metals, r²SCAN+rVV10's energy from the gas was off by 0.38 eV on average (70% of their mean size), and too low in 16. Against seven measured activation energies of eliminations from silanes, halodisilanes and germanes in the gas, r²SCAN+rVV10 with zero-point terms was off by 0.18 eV on average (8%), and missed our mark on the changes between like reactions (0.28 eV off, or about 100% of their mean size). On those molecules ωB97M-V (7%) and CCSD(T) (5%) met our marks. The highest step of one atom's removal didn't predict the measured activation energies of eight whole etches of Si and SiO₂, and missed our mark. Three of those, all by halogens or their atoms, had a stage for which no path to a stable product was found, and the other five were off by 0.8 eV on average (about 80%). These checks, and any counts of repeated searches, are from calculations in our DFT code, another code. The quickest 26 of 28 steps that were searched afresh in both codes had the same sort of outcome, though in one a search found only a part of the path. Their r²SCAN+rVV10 barriers and other energies differed by a mean 0.018 eV (under 2%), and by at most 0.05 eV but for two reaction energies (0.13 and 0.28 eV), whose searches probably found different products. The other 2 weren't compared. RPBE has no dispersion term, so can put a state that dispersion binds, as it does a large adsorbed molecule, far too high. The methods' agreement is therefore also counted without it."}], "members": [{"member": "0, (*Ge)₂(*GeH)GeF, bond to *Ge (a back bond)", "note": "Its own record lists a doubt. Its path starts with one bond already parted, for which no saddle was located.", "r²SCAN+rVV10": -1.27, "HSE06-D3(BJ)": -1.12, "rev-vdW-DF2": -1.19, "RPBE": -0.37, "ωB97M-V on a cluster": -1.08}, {"member": "0, (*Ge)₂(*GeH)GeF, bond to *GeH (a dimer bond)", "r²SCAN+rVV10": -1.26, "HSE06-D3(BJ)": -1.13, "rev-vdW-DF2": -1.19, "RPBE": -0.37, "ωB97M-V on a cluster": -1.04}, {"member": "1, (*Ge)₂GeF₂, bond to *Ge (a back bond)", "r²SCAN+rVV10": -1.26, "HSE06-D3(BJ)": -1.09, "rev-vdW-DF2": -1.16, "RPBE": -0.32, "ωB97M-V on a cluster": -1.06}, {"member": "2, (*Ge)GeF₃, bond to *Ge (a back bond)", "note": "Its own record lists a doubt. Earlier steps left its group in a pit, and the value includes the relief of any strain there.", "r²SCAN+rVV10": -1.26, "HSE06-D3(BJ)": -1.08, "rev-vdW-DF2": -1.17, "RPBE": -0.29}], "agreement": {"margin": 0.03, "all methods but RPBE and ωB97M-V on a cluster": {"on_each_member's_sign": {"agree": 4, "disagree": 0}, "on_each_pair's_order": {"agree": 0, "disagree": 0, "too_close_to_tell": 6}}, "all methods": {"on_each_member's_sign": {"agree": 4, "disagree": 0}, "on_each_pair's_order": {"agree": 0, "disagree": 0, "too_close_to_tell": 6}}, "HSE06-D3(BJ) against r²SCAN+rVV10": {"on_each_member's_sign": {"agree": 4, "disagree": 0}, "on_each_pair's_order": {"agree": 0, "disagree": 0, "too_close_to_tell": 6}, "mean_difference": 0.157, "mean_absolute_difference_as_percent_of_the_mean_size": 12.5, "mean_absolute_difference_in_changes_between_members_as_percent_of_their_mean_size": null}, "rev-vdW-DF2 against r²SCAN+rVV10": {"on_each_member's_sign": {"agree": 4, "disagree": 0}, "on_each_pair's_order": {"agree": 0, "disagree": 0, "too_close_to_tell": 6}, "mean_difference": 0.085, "mean_absolute_difference_as_percent_of_the_mean_size": 6.7, "mean_absolute_difference_in_changes_between_members_as_percent_of_their_mean_size": null}, "RPBE against r²SCAN+rVV10": {"on_each_member's_sign": {"agree": 4, "disagree": 0}, "on_each_pair's_order": {"agree": 0, "disagree": 0, "too_close_to_tell": 6}, "mean_difference": 0.925, "mean_absolute_difference_as_percent_of_the_mean_size": 73.3, "mean_absolute_difference_in_changes_between_members_as_percent_of_their_mean_size": null}, "ωB97M-V on a cluster against r²SCAN+rVV10": {"on_each_member's_sign": {"agree": 3, "disagree": 0}, "on_each_pair's_order": {"agree": 0, "disagree": 0, "too_close_to_tell": 3}, "mean_difference": 0.203, "mean_absolute_difference_as_percent_of_the_mean_size": 16.1, "mean_absolute_difference_in_changes_between_members_as_percent_of_their_mean_size": null}}}, {"quantity": "the reaction energy, in eV", "methods_and_checks": [{"for": ["0, (*Ge)₂(*GeH)GeF, bond to *Ge (a back bond)", "0, (*Ge)₂(*GeH)GeF, bond to *GeH (a dimer bond)", "1, (*Ge)₂GeF₂, bond to *Ge (a back bond)"], "about": "Plane-wave PAW DFT on slabs in VASP 6.6.1, with no zero-point terms. A learned potential proposed the structures, r²SCAN+rVV10 converged them, and any other method is a single point on those. Where 17 saddles from the same search were set against experiments, mostly for small molecules on silicon and metals, r²SCAN+rVV10's energy from the gas was off by 0.38 eV on average (70% of their mean size), and too low in 16. Against seven measured activation energies of eliminations from silanes, halodisilanes and germanes in the gas, r²SCAN+rVV10 with zero-point terms was off by 0.18 eV on average (8%), and missed our mark on the changes between like reactions (0.28 eV off, or about 100% of their mean size). On those molecules ωB97M-V (7%) and CCSD(T) (5%) met our marks. The highest step of one atom's removal didn't predict the measured activation energies of eight whole etches of Si and SiO₂, and missed our mark. Three of those, all by halogens or their atoms, had a stage for which no path to a stable product was found, and the other five were off by 0.8 eV on average (about 80%). These checks, and any counts of repeated searches, are from calculations in our DFT code, another code. The quickest 26 of 28 steps that were searched afresh in both codes had the same sort of outcome, though in one a search found only a part of the path. Their r²SCAN+rVV10 barriers and other energies differed by a mean 0.018 eV (under 2%), and by at most 0.05 eV but for two reaction energies (0.13 and 0.28 eV), whose searches probably found different products. The other 2 weren't compared. RPBE has no dispersion term, so can put a state that dispersion binds, as it does a large adsorbed molecule, far too high. The methods' agreement is therefore also counted without it. A value “on a cluster” is a hybrid's on the slab, corrected to the named method on a cluster that is cut from it, and so isn't independent of that hybrid's."}, {"for": ["2, (*Ge)GeF₃, bond to *Ge (a back bond)"], "about": "Plane-wave PAW DFT on slabs in VASP 6.6.1, with no zero-point terms. A learned potential proposed the structures, r²SCAN+rVV10 converged them, and any other method is a single point on those. Where 17 saddles from the same search were set against experiments, mostly for small molecules on silicon and metals, r²SCAN+rVV10's energy from the gas was off by 0.38 eV on average (70% of their mean size), and too low in 16. Against seven measured activation energies of eliminations from silanes, halodisilanes and germanes in the gas, r²SCAN+rVV10 with zero-point terms was off by 0.18 eV on average (8%), and missed our mark on the changes between like reactions (0.28 eV off, or about 100% of their mean size). On those molecules ωB97M-V (7%) and CCSD(T) (5%) met our marks. The highest step of one atom's removal didn't predict the measured activation energies of eight whole etches of Si and SiO₂, and missed our mark. Three of those, all by halogens or their atoms, had a stage for which no path to a stable product was found, and the other five were off by 0.8 eV on average (about 80%). These checks, and any counts of repeated searches, are from calculations in our DFT code, another code. The quickest 26 of 28 steps that were searched afresh in both codes had the same sort of outcome, though in one a search found only a part of the path. Their r²SCAN+rVV10 barriers and other energies differed by a mean 0.018 eV (under 2%), and by at most 0.05 eV but for two reaction energies (0.13 and 0.28 eV), whose searches probably found different products. The other 2 weren't compared. RPBE has no dispersion term, so can put a state that dispersion binds, as it does a large adsorbed molecule, far too high. The methods' agreement is therefore also counted without it."}], "members": [{"member": "0, (*Ge)₂(*GeH)GeF, bond to *Ge (a back bond)", "note": "Its own record lists a doubt.", "r²SCAN+rVV10": -0.01, "HSE06-D3(BJ)": 0.21, "rev-vdW-DF2": 0.09, "RPBE": 0.41, "ωB97M-V on a cluster": 0.08}, {"member": "0, (*Ge)₂(*GeH)GeF, bond to *GeH (a dimer bond)", "r²SCAN+rVV10": -0.66, "HSE06-D3(BJ)": -0.5, "rev-vdW-DF2": -0.54, "RPBE": -0.16, "ωB97M-V on a cluster": -0.65}, {"member": "1, (*Ge)₂GeF₂, bond to *Ge (a back bond)", "r²SCAN+rVV10": -0.13, "HSE06-D3(BJ)": 0.06, "rev-vdW-DF2": 0.0, "RPBE": 0.29, "ωB97M-V on a cluster": -0.09}, {"member": "2, (*Ge)GeF₃, bond to *Ge (a back bond)", "note": "Its own record lists a doubt. Earlier steps left its group in a pit, and the value includes the relief of any strain there.", "r²SCAN+rVV10": 0.47, "HSE06-D3(BJ)": 0.54, "rev-vdW-DF2": 0.58, "RPBE": -0.04}], "agreement": {"margin": 0.03, "all methods but RPBE and ωB97M-V on a cluster": {"on_each_member's_sign": {"agree": 2, "disagree": 1, "too_close_to_tell": 1}, "on_each_pair's_order": {"agree": 6, "disagree": 0}}, "all methods": {"on_each_member's_sign": {"agree": 1, "disagree": 2, "too_close_to_tell": 1}, "on_each_pair's_order": {"agree": 4, "disagree": 2}}, "HSE06-D3(BJ) against r²SCAN+rVV10": {"on_each_member's_sign": {"agree": 2, "disagree": 1, "too_close_to_tell": 1}, "on_each_pair's_order": {"agree": 6, "disagree": 0}, "mean_difference": 0.16, "mean_absolute_difference_as_percent_of_the_mean_size": 50.4, "mean_absolute_difference_in_changes_between_members_as_percent_of_their_mean_size": 13.7}, "rev-vdW-DF2 against r²SCAN+rVV10": {"on_each_member's_sign": {"agree": 2, "disagree": 0, "too_close_to_tell": 2}, "on_each_pair's_order": {"agree": 6, "disagree": 0}, "mean_difference": 0.115, "mean_absolute_difference_as_percent_of_the_mean_size": 36.2, "mean_absolute_difference_in_changes_between_members_as_percent_of_their_mean_size": 2.8}, "RPBE against r²SCAN+rVV10": {"on_each_member's_sign": {"agree": 1, "disagree": 2, "too_close_to_tell": 1}, "on_each_pair's_order": {"agree": 4, "disagree": 2}, "mean_difference": 0.207, "mean_absolute_difference_as_percent_of_the_mean_size": 145.7, "mean_absolute_difference_in_changes_between_members_as_percent_of_their_mean_size": 86.3}, "ωB97M-V on a cluster against r²SCAN+rVV10": {"on_each_member's_sign": {"agree": 2, "disagree": 0, "too_close_to_tell": 1}, "on_each_pair's_order": {"agree": 3, "disagree": 0}, "mean_difference": 0.0467, "mean_absolute_difference_as_percent_of_the_mean_size": 17.5, "mean_absolute_difference_in_changes_between_members_as_percent_of_their_mean_size": 12.3}}}]}